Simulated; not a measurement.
{"formula": "AlCl5", "space_group": "Cm", "property": "band gap", "method": {"name": "HSE06, without phonons or spin–orbit coupling, but for the values that name the coupling", "program": "dft", "known_error": "In our tests on 150 semiconductors to which it gave 1 to 4 eV, HSE06 missed the measured gap by 0.3 eV on average, and was up to about 1 eV too narrow in ionic ones."}, "notes": ["Coordinates of k are in the reciprocal axes of the conventional cell."], "values": {"band_gap_eV": 3.28, "gap_type": "indirect", "valence_top_at": "Γ", "conduction_bottom_at": "zone-boundary point k = (0, 0, 0.5)", "least_direct_gap_eV": 3.32, "least_direct_gap_at": "zone-boundary point k = (0, 0, 0.5)", "band_gap_with_spin_orbit_eV": 3.28}, "structure": {"cell": {"a": 12.213, "b": 3.327, "c": 9.59, "beta": 123.11}, "sites": [["Al", "2a", 0, 0, 0], ["Cl", "2a", 0.0178, 0, 0.6158], ["Cl", "2a", 0.1737, 0, 1.0005], ["Cl", "2a", 0.3708, 0, 0.8114], ["Cl", "2a", 0.535, 0, 0.1894], ["Cl", "2a", 0.8793, 0, 0.3716]], "relaxed_in": "r²SCAN+rVV10", "starting_structure": "a calculated one from the Alexandria database"}, "ground_state": {"method": "r²SCAN+rVV10", "program": "dft", "energy_above_hull_meV_per_atom": 117, "band_gap_eV": 2.04, "magnetic_order": "none"}, "notes_on_the_results": {"notes": ["Spin–orbit coupling doesn't change the gap in r²SCAN on this structure, and so is taken not to change HSE06's."]}, "run_times": {"this_property": ["HSE06 single point with band energies (6 atoms, 81 k-points, bands at 5 k-points): 10 s on 16 vCPUs (Intel Xeon).", "r²SCAN single point, 2 runs (6 atoms): 7 s (81 k-points) and 13 s (240 k-points) on 4 vCPUs (Intel Xeon).", "r²SCAN single point with band energies, 3 runs (6 atoms, 81 k-points): from 10 s (bands at 10 k-points) to 15 s (bands at 133 k-points) on 4 vCPUs (Intel Xeon), summing to 37 s.", "r²SCAN+SOC single point with band energies (6 atoms, 81 k-points, with a search for the band edges over many further k-points): 6 s on 16 vCPUs (AMD EPYC).", "Together these used 8.1 vCPU-minutes.", "Of these, the runs added for a study of the band edges with spin–orbit coupling (methods run: r²SCAN, r²SCAN+SOC) used 5.4 vCPU-minutes.", "A calculation may also rest on runs that weren't added for it."]}}